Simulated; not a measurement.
{"formula": "ZrMo2Fe9", "space_group": "R-3m", "property": "electric field gradients and quadrupole couplings", "method": {"name": "r²SCAN", "program": "dft", "known_error": "In our tests on 74 crystals, none a known magnet or with a U, 83 quadrupole couplings lay typically 10% from the measured ones, but small ones can be far off, and in four salts with nearly degenerate d orbitals Fe's Mössbauer splittings were mostly 1.6 to 3 times too large."}, "notes": ["The gradients are for atoms at rest. Vzz is the tensor's principal value of largest size. A coupling is the size of eQVzz/h, for the isotope's tabulated quadrupole moment Q (Stone, IAEA, INDC(NDS)-0833, 2021). A site's number counts its element's sites in the structure's order.", "At Zr, Fe1, Fe2 and Fe3, a coarser mesh of k-points may change the gradient by up to a quarter, or by 0.04 × 10²¹ V/m² where it is small.", "The gradients are those of the magnetic state, whose order, uneven filling of the orbitals or slight distortion can give a site a gradient or an asymmetry that the structure's symmetry forbids. Where it makes a site's atoms differ, the largest is given. An NQR line leaves out the hyperfine field of that order, which would split it.", "The remaining notes are on the crystal's structure and ground state.", "r²SCAN puts the magnetic metals Cr, Fe and Co too low in energy beside many of their compounds, so one that has been made can seem unstable, most of all where that element is among its competing phases.", "r²SCAN can give a metal moments that are too large, or that the real one lacks, and can choose the wrong order."], "caution": "Some of these results are doubtful; see the notes after them.", "structure": {"cell": {"a": 4.84, "c": 23.6}, "sites": [["Zr", "3a", 0, 0, 0], ["Mo", "6c", 0, 0, 0.1479], ["Fe", "3b", 0, 0, 0.5], ["Fe", "6c", 0, 0, 0.333], ["Fe", "18h", 0.1656, 0.8344, 0.248]], "relaxed_in": "r²SCAN", "starting_structure": "a calculated one from the Alexandria database"}, "values": {"sites": {"Zr": {"Vzz_1e21_V_per_m2": 7.2, "asymmetry": 0.0, "isotope": "91Zr", "quadrupole_coupling_size_MHz": 30.7, "highest_NQR_line_MHz": 9.2}, "Mo": {"Vzz_1e21_V_per_m2": 3.35, "asymmetry": 0.0, "Vzz_axis": "along c", "isotope": "95Mo", "quadrupole_coupling_size_MHz": 1.78, "highest_NQR_line_MHz": 0.535}, "Fe1": {"Vzz_1e21_V_per_m2": -5.26, "asymmetry": 0.0}, "Fe2": {"Vzz_1e21_V_per_m2": -5.86, "asymmetry": 0.0}, "Fe3": {"Vzz_1e21_V_per_m2": -5.03, "asymmetry": 0.91}}}, "ground_state": {"method": "r²SCAN", "program": "dft", "energy_above_hull_meV_per_atom": 127, "magnetic_order": "ferromagnetic"}, "notes_on_the_results": {"notes": ["By Löwdin's projections, Mo's d orbitals hold 5.40 electrons, and dxy + dx²−y² − (dxz + dyz)/2 − dz² is +0.01, with z along the axis of Vzz. These counts move charge from anions to cations, so they compare only between sites with like neighbours, and to about 0.03 electron. A positive imbalance makes Vzz more positive, but uneven p orbitals, which aren't counted, often outweigh it.", "Where the asymmetry is near 1, Vzz's sign and axis say little."]}, "run_times": {"this_property": ["r²SCAN single point with electric field gradients, 2 runs (12 atoms, spin-polarised): 28 s (500 k-points) and 92 s (1,323 k-points) on 16 vCPUs.", "r²SCAN single point (12 atoms, 784 k-points, spin-polarised): 67 s on 16 vCPUs (Intel Xeon).", "Together these used 50 vCPU-minutes."]}}